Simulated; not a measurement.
{"formula": "Cu2CdSnTe3S", "space_group": "Cm", "property": "doping limits", "method": {"name": "r²SCAN+rVV10 supercells of the charged native defects, at one k-point, corrected for their size, and set against HSE06's band edges", "program": "VASP 6.6.1, with our DFT code for the band edges and the permittivity, and pydefect 0.10.1 for the correction", "known_error": "Where two crystals' limits differed by 0.75 eV or more, the one with the lower value had reached the higher measured carrier density in 26 of 26 p-type pairs, mostly against three oxides, and 36 of 47 n-type ones, and in wide gaps the limits can be too hopeful by 0.7 eV or more."}, "notes": ["A limit is the Fermi level at which the first of these native defects costs nothing, and says nothing of whether a dopant dissolves or is shallow.", "The remaining notes are on the crystal's structure and ground state.", "The ground state's two gaps alone don't show whether spin–orbit coupling has inverted the bands.", "r²SCAN+rVV10 puts Cu's and Ag's filled d levels too high, so such a compound's gap is typically 0.6 to 1.1 eV too narrow, and can close."], "values": {"host_band_gap_eV": 0.73, "p_type_limit_above_valence_band_eV": -0.03, "n_type_limit_below_conduction_band_eV": 0.26, "growth_for_these_limits": "the best for each doping"}, "structure": {"cell": {"a": 8.544, "b": 8.569, "c": 7.3, "beta": 125.2}, "sites": [["Cu", "4b", 0, 0.2241, 0], ["Cd", "2a", 0.4687, 0, 0.4588], ["Sn", "2a", 0.0053, 0, 0.4693], ["Te", "2a", 0.6062, 0, 0.1873], ["Te", "4b", 0.1336, 0.25, 0.763], ["S", "2a", 0.101, 0, 0.2046]], "relaxed_in": "r²SCAN+rVV10", "starting_structure": "a calculated one from the Open Quantum Materials Database"}, "ground_state": {"method": "r²SCAN+rVV10", "program": "our DFT code", "energy_above_hull_meV_per_atom": 32, "magnetic_order": "none"}, "notes_on_the_results": {"notes": ["The limits are from vacancies of Cu, Cd, Sn, Te and S; interstitial Cu, Cd, Sn, Te and S; the antisites S on Cu, S on Cd, S on Sn, Te on Cu, Te on Cd, Te on Sn, Cu on S, Cu on Te, Cd on S, Cd on Te, Cd on Cu, Sn on Cu, Sn on Cd, Cu on Cd, Cu on Sn, Cd on Sn, Sn on S and Sn on Te. Net charges are in brackets, with any spin. With its electrons paired, each is taken at its usual charges, or, if it has none, at growing charges of both signs, up to one that is too great for it, and beyond 4 only as far as its ions' full charges lead. Unpaired electrons are tried where one of those states has a level for them. A listed state needn't be the defect's stable one anywhere in the gap, and at a high charge may include carriers that the host traps beside it. The supercell has 48 atoms, and its images lie 11.3 Å apart. There, at one mean-value k-point, away from Γ, VASP relaxed 123 defect structures with PBEsol, and then, with r²SCAN+rVV10, each defect's best at each charge that it held. A relaxation stops, often at its first step in the second functional, once it is predicted to gain under 4 meV more in the first or 8 meV in the second, and that gain is counted. One that runs out of steps may have up to 50 meV left. The size correction (after Kumagai and Oba) uses a static permittivity of 12.5 to 14.3 by axis, from our DFT code's perturbation theory with r²SCAN. That functional gives this crystal a direct gap of only 0.22 eV, so the permittivity is a rough one, from a coarse k-mesh that avoids the points of high symmetry.", "Aligned by the mean electrostatic potential, HSE06's valence-band top lies 0.44 eV below r²SCAN+rVV10's, and its conduction-band bottom 0.11 eV above r²SCAN+rVV10's, whose gap is 0.18 eV with the supercell's settings. These values leave out spin–orbit coupling, which narrows the ground state's gap by 0.08 eV. The chemical potentials are bounded by the crystal's competing phases, calculated in our DFT code with r²SCAN+rVV10 at 0 K. Any lower form of its own formula is ignored. These energies put the crystal 32 meV per atom above its competing phases of other formulas, so it is taken as level with them, which narrows the chemical potentials' range or fixes them.", "p-type limit: −0.03 eV, counted from the valence-band top into the gap, and so inside the band. Only with the Fermi level there would Cd on Cu (+) cost nothing. By HSE06's edges that is too near the edge to tell whether p-type doping is hindered. This is with chemical potentials, counted from the elements at 0 K, of −0.22 eV for Cu, −1.03 eV for Cd, −0.57 eV for Sn, 0.00 eV for Te and −0.57 eV for S, in equilibrium with elemental Te, solid CdTe from the Materials Project, solid SnTe from the Materials Project, solid Cu₃SnS₄ from Alexandria and solid Cu₅Sn₂Te₇ from the Materials Project.", "In that growth, with the Fermi level at the valence-band top, the formation energies, in the order in which the donors would pin it, are 0.03 eV for Cd on Cu (+), 0.39 eV for Sn on Cd (2+), 1.13 eV for Sn on Cu (3+), 1.01 eV for Sn on Cu (2+, spin 1/2), 0.53 eV for Sn on Cd (+, spin 1/2), 1.19 eV for Te on Cd (2+), 1.93 eV for Te on Cu (3+), 1.51 eV for interstitial Cd (2+), 0.80 eV for interstitial Cu (+), 1.00 eV for Sn on Cu (+), 2.35 eV for interstitial Sn (2+), 1.42 eV for Te on Cu (+), 2.95 eV for Cd on Te (2+), 3.00 eV for Cd on S (2+), 2.11 eV for S on Cu (+), 2.12 eV for interstitial Cd (+, spin 1/2), 2.25 eV for Cu on S (+), 2.34 eV for Cu on Te (+), 2.66 eV for Cd on S (+, spin 1/2), 2.70 eV for Cd on Te (+, spin 1/2) and 2.77 eV for interstitial Sn (+, spin 1/2). Where a defect costs more at a greater charge, by these energies it never takes that charge with the Fermi level in the gap. Cd on Cu (+) has 1 S at 2.56 Å and 3 Te at 2.79 to 2.85 Å, where Cu had 1 S at 2.28 Å and 3 Te at 2.57 to 2.62 Å.", "n-type limit: 0.26 eV, counted from the conduction-band bottom into the gap. With the Fermi level there, Cu on Cd (−) costs nothing. This gap is too narrow, beside the method's error, to tell whether n-type doping is hindered. This is in the same growth.", "In that growth, with the Fermi level at the conduction-band bottom, the formation energies, in the order in which the acceptors would pin it, are −0.26 eV for Cu on Cd (−), −0.20 eV for the Cu vacancy (−), 0.11 eV for the Cd vacancy (2−), 0.31 eV for Cd on Sn (2−), 0.46 eV for Cu on Sn (2−, spin 1/2), 0.98 eV for Cu on Sn (3−), 1.73 eV for the Sn vacancy (3−, spin 1/2), 2.55 eV for the Sn vacancy (4−), 0.74 eV for Cd on Sn (−, spin 1/2), 2.98 eV for Cu on Te (3−), 3.00 eV for Cu on S (3−), 4.06 eV for Cd on Te (4−), 2.05 eV for the S vacancy (2−), 2.13 eV for interstitial S (2−), 2.24 eV for Sn on Te (2−), 2.57 eV for Cu on Te (2−, spin 1/2), 2.74 eV for Cd on Te (2−), 2.84 eV for Sn on S (2−), 2.99 eV for interstitial Te (2−), 3.03 eV for Cd on S (2−), 1.84 eV for interstitial S (−, spin 1/2), 1.99 eV for Sn on Te (−, spin 1/2), 2.30 eV for Sn on S (−, spin 1/2), 2.33 eV for Cu on Te (−), 2.47 eV for interstitial Te (−, spin 1/2), 2.51 eV for Cd on Te (−, spin 1/2) and 2.65 eV for Cu on S (−). Where a defect costs more at a greater charge, by these energies it never takes that charge with the Fermi level in the gap. Cu on Cd (−) has 1 S at 2.30 Å and 3 Te at 2.61 to 2.64 Å, where Cd had 1 S at 2.57 Å and 3 Te at 2.82 Å.", "The S vacancy (2+), the S vacancy (+), the Te vacancy (2+), the Te vacancy (+), interstitial Sn (4+), interstitial Sn (3+), S on Cu (3+), S on Cu (2+), S on Cd (4+), S on Cd (2+), S on Cd (3+), S on Cd (+), S on Sn (2+), S on Sn (+), Te on Cu (2+), Te on Cd (4+), Te on Cd (+), Te on Cd (3+), Te on Sn (2+), Te on Sn (+), Cu on S (3+), Cu on S (2+), Cu on Te (3+), Cu on Te (2+), Cd on S (4+), Cd on S (3+), Cd on Te (4+) and Cd on Te (3+) are left out, since each doesn't hold that charge here, and takes electrons from the valence band or from distant atoms. The Te vacancy (2−), the Te vacancy (−), Cd on S (4−) and Cd on S (3−) are left out, since each doesn't hold that charge here, and gives electrons to the conduction band or to distant atoms. Whether a defect holds a charge was tested only in PBEsol or r²SCAN, so a state that is left out might be held with the Fermi level between r²SCAN's band edge and HSE06's. The p-type limit lies beyond r²SCAN's own band edge, so such a state could pin the Fermi level sooner. A hole or an electron in a wide orbital that is made of a band's own states is taken to move with that band's edge from r²SCAN to HSE06. The formation energies above include that change, which is 0.88 eV for Cd on S (2+), 0.44 eV for Cd on S (+, spin 1/2), 0.88 eV for Cd on Te (2+), 0.44 eV for Cd on Te (+, spin 1/2), 0.22 eV for interstitial Te (2−), 0.11 eV for interstitial Te (−, spin 1/2), 0.44 eV for Cd on Sn (−, spin 1/2), 0.22 eV for Sn on S (2−) and 0.11 eV for Sn on S (−, spin 1/2)."]}, "run_times": {"this_property": ["Our DFT code, r²SCAN single point, 2 runs (8 atoms): 8 s (45 k-points) and 16 s (180 k-points) on 4 vCPUs (AMD EPYC).", "Our DFT code, r²SCAN single point with band energies (8 atoms, 5×5×5 k-mesh, bands at 172 k-points): 20 s on 16 vCPUs (AMD EPYC).", "Our DFT code, r²SCAN single point with band energies, 2 runs (8 atoms, 5×5×5 k-mesh): 13 s (bands at 10 k-points) and 15 s (bands at 15 k-points) on 4 vCPUs (AMD EPYC).", "Our DFT code, HSE06 single point with band energies, 2 runs (8 atoms, 75 k-points): 96 s (bands at 5 k-points) and 2.2 min (bands at 3 k-points) on 16 vCPUs.", "Our DFT code, HSE06 single point (8 atoms, 75 k-points): 1.9 min on 16 vCPUs (Intel Xeon).", "Our DFT code, r²SCAN single point with band energies (8 atoms, 100 k-points, bands at 4 k-points): 23 s on 4 vCPUs (Intel Xeon 6975P-C).", "Our DFT code, r²SCAN DFPT permittivity and Born charges with their ground state (8 atoms, 45 k-points): 7.6 min on 4 vCPUs (AMD EPYC 9R45).", "Our DFT code, r²SCAN DFPT Γ-point phonons with their ground state (8 atoms, 45 k-points): 41 min on 4 vCPUs (Intel Xeon 6975P-C).", "pydefect, finite-size charge corrections, 171 runs: 1 to 4 s each on 4 vCPUs, summing to 6.3 min.", "Its runs, timed or not, include those on the perfect crystal, and any on an element, but not those behind its hull of competing phases."]}}